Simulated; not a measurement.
{"formula": "Eu2SI2", "space_group": "R-3m", "property": "electric field gradients and quadrupole couplings", "method": {"name": "r²SCAN+rVV10", "program": "dft", "known_error": "In our tests on 74 crystals, none a known magnet or with a U, 83 quadrupole couplings lay typically 10% from the measured ones, but small ones can be far off, and in four salts with nearly degenerate d orbitals Fe's Mössbauer splittings were mostly 1.6 to 3 times too large."}, "notes": ["The gradients are for atoms at rest. Vzz is the tensor's principal value of largest size. A coupling is the size of eQVzz/h, for the isotope's tabulated quadrupole moment Q (Stone, IAEA, INDC(NDS)-0833, 2021).", "Spin–orbit coupling is left out, which can move the gradients at and beside Eu and I. In our tests it moved some heavy elements' by next to nothing, and Bi's in Bi₂Se₃ by over half.", "We haven't compared a gradient at Eu with measurement, so the known error doesn't cover it.", "The gradients are those of the magnetic state, whose order, uneven filling of the orbitals or slight distortion can give a site a gradient or an asymmetry that the structure's symmetry forbids. Where it makes a site's atoms differ, the largest is given. An NQR line leaves out the hyperfine field of that order, which would split it.", "The remaining notes are on the crystal's structure and ground state.", "r²SCAN can make the volume of a compound of divalent Eu 5% too small.", "r²SCAN puts europium's filled 4f states too high, so the real gap may be much wider than r²SCAN's.", "r²SCAN+rVV10 can choose the wrong magnetic order, or give one to a crystal that really has none."], "caution": "The crystal's structure or ground state is in some doubt; see the notes after the results.", "values": {"sites": {"Eu": {"Vzz_1e21_V_per_m2": 0.33, "asymmetry": 0.0, "isotope": "151Eu", "quadrupole_coupling_size_MHz": 7.27, "highest_NQR_line_MHz": 2.18}, "S": {"Vzz_1e21_V_per_m2": -1.16, "asymmetry": 0.0, "isotope": "33S", "quadrupole_coupling_size_MHz": 1.95, "highest_NQR_line_MHz": 0.973}, "I": {"Vzz_1e21_V_per_m2": 4.68, "asymmetry": 0.0, "Vzz_axis": "along c", "isotope": "127I", "quadrupole_coupling_size_MHz": 77.8, "highest_NQR_line_MHz": 23.3}}}, "structure": {"cell": {"a": 4.344, "c": 31.715}, "sites": [["Eu", "6c", 0, 0, 0.3842], ["S", "3a", 0, 0, 0], ["I", "6c", 0, 0, 0.2203]], "relaxed_in": "r²SCAN+rVV10", "starting_structure": "a calculated one from the Alexandria database"}, "ground_state": {"method": "r²SCAN+rVV10", "program": "dft", "energy_above_hull_meV_per_atom": 44, "magnetic_order": "ferromagnetic", "kind_of_order_is_decided_in_this_method": false}, "notes_on_the_results": {"notes": ["By Löwdin's projections, I's p orbital along the axis of Vzz holds 1.74 electrons, and the two across it 1.75 each on average. These counts move charge from anions to cations, so they compare only between sites with like neighbours, and to about 0.03 electron. In our tests an imbalance of under 0.2 electron followed the gradient poorly.", "The remaining notes are on the crystal's structure and ground state.", "The magnetic order is undecided, since the lowest states are too close to rank with confidence."]}, "run_times": {"this_property": ["r²SCAN+rVV10 single point with electric field gradients, 2 runs (5 atoms, spin-polarised): 27 s (1,250 k-points) and 28 s (2,700 k-points) on 16 vCPUs.", "r²SCAN+rVV10 single point (5 atoms, 722 k-points, spin-polarised): 42 s on 16 vCPUs (Intel Xeon).", "Together these used 26 vCPU-minutes."]}}